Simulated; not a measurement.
{"formula": "Mg3Au4Zn", "space_group": "P4/mmm", "property": "relaxed structure and formation energy", "method": {"name": "r²SCAN", "program": "dft", "known_error": "On alloys and other crystals with few anions or none in our tests, it missed measured formation enthalpies by 0.05 eV per atom and volumes by 1.5% on average. Its competing phases and elements may have used any of our builds. Put on one zero, their energies agreed within 0.13 meV per atom in nine of ten, but about one magnetic run in fifty ended in another state."}, "notes": ["A learned potential took the relaxation's first steps, and DFT finished it. No distortion of lower symmetry was looked for, except any that an order of spins or orbitals brings, so the crystal may be unstable against one.", "The values with spin–orbit coupling rest on a further run, with no atom moved. All the others leave it out.", "The hull is built from a list of measured and predicted phases of these elements, in the same method. Most of those were relaxed by a learned potential and then loosely by DFT, which in a few left the potential's cell as it was.", "In our tests the cohesive energies of 22 transition metals missed by 0.4 eV per atom on average, and a compound carries its elements' errors in proportion.", "The states at the Fermi level are averaged over about 0.1 eV.", "A label such as Mg1 counts that element's sites, in the structure's order.", "The formation energy is relative to hcp Mg, fcc Au and hcp Zn.", "Our list of phases has no other structure of this formula, so none was compared."], "values": {"formation_energy_eV_per_atom": -0.516, "energy_above_hull_meV_per_atom": 4, "cohesive_energy_eV_per_atom": 3.05, "band_gap_eV": 0.0, "states_at_fermi_level_per_eV_per_atom": 0.25, "unenhanced_sommerfeld_coefficient_mJ_per_K2_per_mol_of_atoms": 0.59, "density_g_per_cm3": 11.31, "volume_Å3_per_atom": 17.0, "magnetic_order": "none", "formation_energy_with_spin_orbit_eV_per_atom": -0.522, "band_gap_with_spin_orbit_eV": 0.0, "states_at_fermi_level_with_spin_orbit_per_eV_per_atom": 0.25, "dimensions_of_bonding": 3, "is_polar": false, "nearest_neighbours_Å": {"Au–Zn": 2.75, "Mg–Au": 2.82}, "neighbours": {"Mg1": "8 Au at 2.83 Å and 6 Mg (4 at 3.26 and 2 at 3.27 Å)", "Mg2": "8 Au at 2.82 Å, 1 Zn at 3.12 Å and 5 Mg (4 at 3.26 and 1 at 3.27 Å)", "Au1": "8 Mg (4 at 2.82 and 4 at 2.83 Å) and 6 Au (1 at 3.25, 4 at 3.26 and 1 at 3.29 Å)", "Au2": "4 Zn at 2.75 Å, 4 Mg at 2.82 Å and 6 Au (1 at 2.98, 1 at 3.25 and 4 at 3.26 Å)", "Zn": "8 Au at 2.75 Å and 2 Mg at 3.12 Å"}, "shortest_distances_of_other_pairs_Å": {"Zn–Zn": 3.26}, "lowest_mixture_of_other_formulas": [{"formula": "MgAu", "space_group": "Pm-3m", "share_of_atoms": 0.5, "formation_energy_eV_per_atom": -0.61, "structure_is_from": "the Materials Project"}, {"formula": "MgAu2Zn", "space_group": "P6_3/mmc", "share_of_atoms": 0.5, "formation_energy_eV_per_atom": -0.431, "structure_is_from": "OQMD"}], "energy_above_that_mixture_meV_per_atom": 4}, "structure": {"cell": {"a": 3.263, "c": 12.778}, "sites": [["Mg", "1a", 0, 0, 0], ["Mg", "2g", 0, 0, 0.2562], ["Au", "2h", 0.5, 0.5, 0.1287], ["Au", "2h", 0.5, 0.5, 0.3833], ["Zn", "1b", 0, 0, 0.5]], "relaxed_in": "r²SCAN", "before_relaxation": {"source": "a calculated one from the Alexandria database", "space_group": "P4/mmm", "cell": {"a": 3.273, "c": 13.149}, "sites": [["Mg", "1a", 0, 0, 0], ["Mg", "2g", 0, 0, 0.2555], ["Au", "2h", 0.5, 0.5, 0.1275], ["Au", "2h", 0.5, 0.5, 0.3824], ["Zn", "1b", 0, 0, 0.5]]}}, "notes_on_the_results": {"notes": ["The relaxed crystal is itself among the listed phases, one from Alexandria.", "No lower state came from starting with parallel spins."]}, "run_times": {"relaxation_and_ground_state": ["The learned potential PET-MAD, first guess at the structure, which DFT may not use (8 atoms): 13 s on 4 vCPUs (AMD EPYC).", "r²SCAN single point, 5 runs (8 atoms): from 7 s (64 k-points, spin-polarised) to 18 s (676 k-points) on 4 vCPUs (AMD EPYC), summing to 65 s.", "r²SCAN relaxation (8 atoms, 256 k-points, 7 steps): 18 s on 4 vCPUs (AMD EPYC).", "r²SCAN single point with band energies (8 atoms, 324 k-points, bands at 175 k-points): 20 s on 4 vCPUs (AMD EPYC).", "r²SCAN single point with density of states (8 atoms, 243 k-points, 1,944-point k-mesh for the density of states): 13 s on 4 vCPUs (AMD EPYC).", "r²SCAN+SOC single point with density of states (8 atoms, 243 k-points, 1,944-point k-mesh for the density of states): 21 s on 16 vCPUs (AMD EPYC).", "Together these used 14 vCPU-minutes."]}}